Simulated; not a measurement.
{"formula": "Y3Ag2Ga3", "space_group": "Cmcm", "property": "plasma frequency and Fermi velocity", "method": {"name": "r²SCAN", "program": "The DFT code and BoltzTraP2 26.3.1", "known_error": "In our tests on 28 metals, its plasma frequencies missed the measured ones by 13% in the median and were mostly too high, most of all in the magnets Fe and FeSn, at 1.7 and 2.6 times the measured."}, "notes": ["BoltzTraP2 interpolated the bands from 303 irreducible k-points. The sums over the Fermi surface are at 300 K, without spin–orbit coupling. The plasma frequency is Drude's, unscreened. All electrons are taken to have one mean free path λ, which isn't calculated. Correlations that make electrons heavier are left out."], "values": {"plasma_frequency_eV": 3.05, "rms_fermi_velocity_1e5_m_per_s": 3.94, "resistivity_times_mean_free_path_1e-16_ohm_m2": 22.4, "lowest_plasma_frequency_eV": 2.25, "highest_plasma_frequency_eV": 3.81, "resistivity_times_mean_free_path_along_best_axis_1e-16_ohm_m2": 14.7, "resistivity_times_mean_free_path_along_worst_axis_1e-16_ohm_m2": 42.4}, "structure": {"cell": {"a": 4.428, "b": 10.702, "c": 14.669}, "sites": [["Y", "4c", 0, 0.1384, 0.25], ["Y", "8f", 0, 0.4086, 0.109], ["Ag", "8f", 0, 0.2955, 0.5986], ["Ga", "4c", 0, 0.8513, 0.25], ["Ga", "8f", 0, 0.1053, 0.0405]], "relaxed_in": "r²SCAN", "starting_structure": "a calculated one from the Alexandria database"}, "ground_state": {"method": "r²SCAN", "program": "dft", "energy_above_hull_meV_per_atom": 35, "magnetic_order": "none"}, "notes_on_the_results": {"notes": ["The plasma frequency is 3.81 eV along a, 2.89 along b and 2.25 along c, with a root mean square of 3.05. On their own k-mesh, these sums have 0.50 states per eV and atom at the Fermi level.", "The resistivity times λ is 14.7 × 10⁻¹⁶ Ω m² along a, 23.6 along b and 42.4 along c, with a harmonic mean of 22.4."]}, "run_times": {"this_property": ["r²SCAN single point with band energies, 5 runs (16 atoms, 180 k-points): from 17 s (bands at 60 k-points) to 50 s (bands at 320 k-points) on 16 vCPUs (AMD EPYC), summing to 3.1 min.", "BoltzTraP2, band interpolation and Boltzmann transport, 3 runs (16 atoms, 10 bands): from 3 s (60 irreducible k-points) to 4 s (303 irreducible k-points) on 4 vCPUs (AMD EPYC), summing to 11 s.", "Together these used 50 vCPU-minutes."]}}